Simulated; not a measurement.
{"formula": "In6SnBi4", "space_group": "P-6m2", "property": "electric field gradients and quadrupole couplings", "method": {"name": "r²SCAN+rVV10", "program": "dft", "known_error": "In our tests on 74 crystals, 83 quadrupole couplings of various elements lay typically 10% from the measured ones, and within 25% four times in five, though small ones can be far off."}, "notes": ["Spin–orbit coupling is left out, which can move the gradients at and beside In, Sn and Bi. In our tests it moved some heavy elements' by next to nothing, and Bi's in Bi₂Se₃ by over half."], "caution": "Some of these results are doubtful; see the notes after them.", "structure": {"cell": {"a": 10.586, "c": 3.324}, "sites": [["In", "3j", 0.5033, 0.4967, 0], ["In", "3k", 0.1505, 0.8495, 0.5], ["Sn", "1a", 0, 0, 0], ["Bi", "1c", "1/3", "2/3", 0], ["Bi", "3k", 0.8054, 0.1946, 0.5]], "relaxed_in": "r²SCAN+rVV10", "starting_structure": "a calculated one from the Alexandria database"}, "values": {"sites": null}, "ground_state": {"method": "r²SCAN+rVV10", "program": "dft", "energy_above_hull_meV_per_atom": 139, "magnetic_order": "none"}, "notes_on_the_results": {"notes": ["The gradients are for atoms at rest. Vzz is the tensor's principal value of largest size, in 10²¹ V/m², and η its asymmetry. C_Q is the size of eQVzz/h, for ²⁰⁹Bi, which has spin 9/2 and Q = −422 mb (arXiv:2503.19488). A site's number counts its element's sites in the structure's order. None is given as a value, since a gradient at Bi didn't settle.", "The gradient at Bi1 didn't settle, since its Vzz of about +5.92 changes by 1.85 on a coarser mesh of k-points.", "At Bi2, Vzz = −27.1 at right angles to c and η = 0.44, so ²⁰⁹Bi has C_Q = 276 MHz and its highest NQR line at 45.3 MHz.", "By Löwdin's projections, Bi2's p orbital along the axis of Vzz holds 1.10 electrons, and the two across it 0.97 each on average. These counts move charge from anions to cations, so they compare only between sites with like neighbours, and to about 0.03 electron. In our tests an imbalance of under 0.2 electron followed the gradient poorly.", "Vzz at other sites: In1 −4.08, In2 +1.65, Sn −3.32. Vzz at Sn is unsure, since it changes much with the k-points.", "At another element's site that isn't called unsure, a coarser mesh of k-points may change the gradient by up to a quarter, or by 0.04 × 10²¹ V/m² where it is small.", "The remaining notes are on the crystal's structure and ground state.", "The crystal's relaxation moved far from the starting structure."]}, "run_times": {"this_property": ["r²SCAN+rVV10 single point with electric field gradients (11 atoms, 684 k-points, 800 eV cutoff): 59 s on 16 vCPUs (AMD EPYC).", "r²SCAN+rVV10 single point with electric field gradients (11 atoms, 375 k-points, 800 eV cutoff): 2.0 min on 4 vCPUs (AMD EPYC).", "r²SCAN+rVV10 single point (11 atoms, 375 k-points): 56 s on 4 vCPUs (AMD EPYC).", "Together these used 27 vCPU-minutes."]}}